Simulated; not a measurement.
{"material": "amorphous Fe₈₂P₁₃Zr₅", "nominal_atomic_percent": {"Fe": 82.0, "P": 13.0, "Zr": 5.0}, "how_its_cells_were_made": "The learned potential PET-OMat-S 1.0 cooled 4 melts of about 100 atoms (starting temperature 1600 K) at 17 to 18 K/ps, with its pressure corrected to DFT's, to 45% of their starting temperature, and then to 300 K in a few ps. VASP, in r²SCAN at one k-point, with collinear spin from a ferromagnetic start, then relaxed each glass's atoms and volume at 0 K. So fast a quench leaves more disorder than a real glass has, and the composition may really crystallise or unmix.", "cell": "Number 3 of 4. One cell's values scatter about the glass's.", "atoms_in_the_cell": {"Fe": 84, "P": 14, "Zr": 5}, "structure": {"method": "A learned potential's quench, relaxed in r²SCAN by VASP.", "cubic_cell_side_angstrom": 10.866, "positions_angstrom": {"Fe": [[7.1, 9.92, 8.63], [5.65, 1.19, 2.06], [5.68, 2.3, 8.41], [1.23, 2.79, 5.34], [9.38, 1.86, 6.31], [8.87, 2.94, 8.49], [2.3, 5.09, 4.33], [9.49, 6.83, 0.74], [7.16, 1.01, 7.06], [7.51, 10.17, 2.9], [6.46, 3.42, 2.5], [5.42, 5.95, 3.02], [7.34, 5.74, 0.85], [6.73, 9.81, 5.73], [4.62, 10.77, 8.17], [1.68, 9.94, 1.5], [6.37, 7.43, 5.16], [10.02, 4.09, 6.34], [0.92, 7.58, 0.29], [4.75, 6.47, 9.44], [10.85, 4.77, 8.42], [9.56, 6.32, 3.16], [1.86, 0.15, 7.98], [4.71, 0.64, 5.97], [10.68, 6.52, 6.57], [7.14, 0.13, 0.51], [7.21, 8.59, 0.73], [3.2, 10.51, 10.2], [9.15, 1.73, 10.8], [6.66, 4.65, 9.12], [0.23, 0.14, 5.77], [10.26, 2.09, 3.9], [7.31, 7.15, 9.52], [5.22, 7.31, 0.96], [8.92, 10.23, 6.76], [8.93, 4.81, 10.13], [1.48, 0.85, 3.46], [10.27, 10.51, 2.99], [8.49, 3.57, 4.37], [5.46, 8.35, 7.45], [1.4, 9.31, 4.39], [10.14, 0.45, 8.45], [8.37, 1.52, 2.27], [3.27, 2.41, 7.11], [0.28, 8.2, 2.45], [8.05, 7.86, 7.1], [4.32, 2.93, 1.05], [0.95, 0.9, 10.23], [8.36, 5.9, 5.41], [5.48, 8.75, 3.16], [5.33, 9.02, 9.94], [7.34, 7.42, 2.96], [2.89, 1.15, 1.34], [6.34, 6.05, 7.16], [4.28, 6.07, 5.35], [5.15, 1.06, 10.44], [1.88, 4.78, 6.65], [1.87, 3.38, 0.45], [3.13, 8.66, 8.4], [3.5, 4.73, 2.34], [4.53, 9.89, 1.28], [8.64, 5.55, 7.84], [3.16, 8.17, 10.8], [4.48, 3.83, 9.69], [3.04, 1.92, 9.48], [1.56, 6.77, 8.72], [2.88, 5.75, 0.21], [6.97, 1.76, 4.49], [6.93, 2.93, 0.16], [0.16, 1.45, 1.53], [0.49, 8.87, 7.31], [6.16, 4.56, 4.88], [0.7, 2.46, 7.75], [3.46, 10.34, 3.6], [1.01, 5.65, 2.07], [10.02, 7.05, 9.2], [10.83, 4.61, 4.25], [2.19, 7.41, 6.0], [3.0, 9.72, 6.3], [0.46, 5.29, 10.65], [4.59, 4.42, 7.26], [7.46, 3.7, 6.73], [2.3, 4.32, 8.97], [1.49, 3.22, 2.79]], "P": [[7.62, 5.23, 3.15], [0.75, 6.88, 4.24], [2.46, 0.85, 5.49], [1.29, 9.4, 9.76], [7.48, 1.22, 9.39], [8.81, 0.31, 4.66], [5.52, 2.69, 6.12], [3.52, 6.38, 7.54], [10.79, 3.05, 10.03], [5.58, 0.03, 3.97], [9.01, 8.61, 2.23], [5.24, 4.97, 0.66], [9.25, 9.07, 8.64], [4.21, 8.37, 5.04]], "Zr": [[9.44, 8.54, 4.83], [3.97, 2.56, 3.98], [9.81, 9.91, 0.17], [2.98, 7.57, 2.74], [9.63, 3.92, 1.7]]}}, "density": {"method": "The volume that VASP's r²SCAN gave after the learned potential's quench.", "known_error": "Against 31 measured amorphous metals it was 3% high on average, and its root-mean-square error in a change was 9%.", "g_per_cm3": 7.22}}